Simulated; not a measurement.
{"formula": "Sc(SH)S", "space_group": "Cmc2_1", "property": "Bader charges", "method": {"name": "r²SCAN+rVV10, with Bader's analysis of the density", "program": "our DFT code", "known_error": "In our tests on over 100 crystals, our DFT code's and VASP's mean charges of an element differed by 0.01 e in the median, and by about 0.3 e at most, in perchlorates, where our DFT code's match a calculation with all the electrons."}, "notes": ["Sites are numbered by element in the order of the structure's list, and are given only where an element's atoms differ by 0.05 e or more.", "A Bader charge is not an oxidation state: in a salt it's usually smaller, and in an alloy it also counts how the atoms share the space.", "Our own script averages the atoms' charges, and gives any maximum of the density on a bond between two like atoms of a non-metal or metalloid to those atoms.", "The remaining notes are on the crystal's structure and ground state.", "The gap in r²SCAN+rVV10 is typically 20 to 30% too narrow, by our tests."], "values": {"mean_charges_e": {"Sc": 1.89, "H": 0.04, "S": -0.96}, "charges_of_unlike_sites_e": {"S1": -1.27, "S2": -0.66}, "mean_basin_volumes_Å3": {"Sc": 10.1, "H": 6.9, "S": 30.3}}, "structure": {"cell": {"a": 3.745, "b": 16.595, "c": 5.087}, "sites": [["Sc", "4a", 0, 0.1898, 0], ["H", "4a", 0, 0.4443, 0.2763], ["S", "4a", 0, 0.2002, 0.5011], ["S", "4a", 0, 0.4171, 0.5266]], "relaxed_in": "r²SCAN+rVV10", "starting_structure": "a calculated one, made by putting other elements into a structure from the Materials Project or the Crystallography Open Database and relaxing it with the learned potential PET-OMat"}, "ground_state": {"method": "r²SCAN+rVV10", "program": "our DFT code", "energy_above_hull_meV_per_atom": 29, "magnetic_order": "none"}, "run_times": {"this_property": ["Our DFT code, r²SCAN+rVV10 single point with Bader charges (8 atoms, 280 k-points): 20 s on 4 vCPUs (Intel Xeon)."]}}